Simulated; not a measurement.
{"formula": "Rh3IrB3", "space_group": "R-3", "property": "optical response and colour of a metal", "method": {"name": "r²SCAN", "program": "dft", "known_error": "In our tests on 21 metals, its reflectance near 633 nm missed the measured one by 4 percentage points in the median, but by 19 to 28 in copper, TiN and AuAl₂, and in an earlier test by 38 in VN."}, "notes": ["The spectrum is that of independent particles, without local fields or spin–orbit coupling. The free electrons' damping isn't calculated, but taken as 0.1 eV. The transitions between bands are smeared by 0.1 eV, and their lifetimes, which would smooth peaks and dips, are left out.", "A reflectance is a flat surface's at normal incidence, and the colour is that of its mirror reflection in daylight. They and ε are means over polarisations. The film is free-standing and has that mean ε, and the sunlight is AM1.5G. The sphere is far smaller than the wavelength, and a value for a range is a mean over photon energy.", "The lowest plasmon is taken as the first energy at which ε₁ rises through zero with an ε₂ under 2, or under 5 if that zero is sharp."], "structure": {"cell": {"a": 6.645, "c": 12.1}, "sites": [["Rh", "18f", 0.0537, 0.2803, 0.0975], ["Ir", "6c", 0, 0, 0.2959], ["B", "18f", 0.025, 0.5929, 0.0659]], "relaxed_in": "r²SCAN", "starting_structure": "a calculated one from the Alexandria database"}, "values": {"unscreened_plasma_energy_of_free_electrons_eV": 3.57, "least_unscreened_plasma_energy_over_polarisations_eV": 3.17, "polarisation_of_plasmon_and_onset": "across c", "lowest_plasmon_eV": null, "interband_onset_eV": null, "reflectance_percent": {"450 nm": 47, "550 nm": 47, "633 nm": 49, "650 nm": 50}, "permittivity_at_633_nm": {"ε1": 0.85, "ε2": 16}, "interband_ε2": {"0.5 eV": 81, "0.75 eV": 54, "1 eV": 35, "1.25 eV": 25, "1.5 eV": 22, "2 eV": 15, "3 eV": 14, "5 eV": 9.8}, "colour_CIELAB": {"L*": 74, "a*": 0, "b*": 0, "C*": 0}, "sunlight_absorbed_by_an_opaque_piece_percent": 43, "daylight_through_a_10_nm_film_percent": 28, "width_of_hyperbolic_range_eV": 0.0, "absorption_of_a_small_sphere_in_water_um2_per_um3": {"400 to 700 nm": 15, "700 to 1350 nm": 5.9}, "mean_interband_ε2_from_800_to_2500_nm": 40}, "ground_state": {"method": "r²SCAN", "program": "dft", "energy_above_hull_meV_per_atom": 61, "magnetic_order": "none"}, "notes_on_the_results": {"notes": ["The free electrons' plasma energy is 3.57 eV (3.8 across c and 3.2 along c). The plasmon is given for light polarised across c, where the crystal conducts best. That polarisation's ε₁ first rises through zero at 1.85 eV, but with an ε₂ of 17 that is too damped to count as a plasmon. That polarisation has no plasmon up to 24 eV.", "For light polarised across c, the ε₂ of the transitions between bands is already over 1 at 0.3 eV, the lowest energy that is looked at, so no onset is given.", "At 633 nm, depending on the polarisation, it reflects 50% across c and 47% along c, a contrast of 2 points by the unrounded values.", "The absorption of a small sphere of it in water has no strong, clear peak between 0.5 and 5 eV, but rises to 46 μm² per μm³ by 5 eV. The sphere's plasmon needs ε₁ near −3.5 and a small ε₂.", "From 5.63 eV to 6.49 eV, ε₁ is negative for one polarisation and positive for another, and that is the widest of several such stretches. But to count as hyperbolic it has to be larger in size than ε₂ in both, and no such range is 0.05 eV wide. Within that stretch it comes nearest at 6.22 eV, where ε is 1.1 + 7.4i across c and −0.99 + 6.5i along c."]}, "run_times": {"this_property": ["r²SCAN single point with independent-particle optics (14 atoms, 500 k-points, 171 bands, k·p interpolation between the k-points): 35 s on 16 vCPUs (AMD EPYC)."]}}